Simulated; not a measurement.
{"formula": "Ti5WC6", "space_group": "C2/m", "property": "electric field gradients and quadrupole couplings", "method": {"name": "r²SCAN", "program": "dft", "known_error": "In our tests on 74 crystals, 83 quadrupole couplings of various elements lay typically 10% from the measured ones, and within 25% four times in five, though small ones can be far off."}, "notes": ["The gradients are for atoms at rest. Vzz is the tensor's principal value of largest size. A coupling is the size of eQVzz/h, for the isotope's tabulated quadrupole moment Q (Stone, IAEA, INDC(NDS)-0833, 2021). A site's number counts its element's sites in the structure's order.", "Spin–orbit coupling is left out, which can move the gradients at and beside W. In our tests it moved some heavy elements' by next to nothing, and Bi's in Bi₂Se₃ by over half.", "We haven't compared a gradient at W with measurement, so the known error doesn't cover it."], "caution": "Some of these results are doubtful; see the notes after them.", "structure": {"cell": {"a": 5.297, "b": 9.177, "c": 5.298, "beta": 109.47}, "sites": [["Ti", "2a", 0, 0, 0], ["Ti", "4g", 0, 0.3316, 0], ["Ti", "4h", 0, 0.1665, 0.5], ["W", "2d", 0, 0.5, 0.5], ["C", "4i", 0.251, 0, 0.7491], ["C", "8j", 0.2491, 0.3339, 0.7487]], "relaxed_in": "r²SCAN", "starting_structure": "a calculated one from the Alexandria database"}, "values": {"sites": {"Ti1": {"Vzz_1e21_V_per_m2": -1.21, "asymmetry": 0.71, "Vzz_axis": "along b", "isotope": "49Ti", "quadrupole_coupling_size_MHz": 7.2, "highest_NQR_line_MHz": 1.46}, "Ti2": {"Vzz_1e21_V_per_m2": -0.73, "asymmetry": 0.69, "Vzz_axis": "at 60° to its shortest bond (to C)", "isotope": "49Ti", "quadrupole_coupling_size_MHz": 4.37, "highest_NQR_line_MHz": 0.889}, "Ti3": {"Vzz_1e21_V_per_m2": -0.92, "asymmetry": 0.03, "Vzz_axis": "at 52° to its shortest bond (to C)", "isotope": "49Ti", "quadrupole_coupling_size_MHz": 5.52, "highest_NQR_line_MHz": 1.18}, "W": {"Vzz_1e21_V_per_m2": 0.8, "asymmetry": 0.14}, "C1": {"Vzz_1e21_V_per_m2": -0.15, "asymmetry": 0.92}, "C2": {"Vzz_1e21_V_per_m2": -0.18, "asymmetry": 0.41}}}, "ground_state": {"method": "r²SCAN", "program": "dft", "energy_above_hull_meV_per_atom": 0, "magnetic_order": "none"}, "notes_on_the_results": {"notes": ["At W, C1 and C2, a coarser mesh of k-points may change the gradient by up to a quarter, or by 0.04 × 10²¹ V/m² where it is small.", "Where the asymmetry is near 1, Vzz's sign and axis say little."]}, "run_times": {"this_property": ["r²SCAN single point with electric field gradients, 2 runs (12 atoms): 11 s (768 k-points) and 21 s (12×12×12 k-mesh) on 16 vCPUs (AMD EPYC)."]}}